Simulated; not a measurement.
{"material": "Ibam SiSe₂(110) on Pnma CsPbBr₃(010)", "family": "junctions of semiconductors and insulators", "design": {"substrate": "CsPbBr3", "film": "SiSe2", "fit": 1}, "method": "One abrupt interface between two stoichiometric slabs in vacuum, at 0 K, with the film strained to the substrate. Indices are on the axes of each space group's standard setting. Each crystal was relaxed beforehand in r²SCAN+rVV10 in VASP. The learned potential PET-MAD ranked its faces and endings, and with D3 chose the arrangement, and but for magnetic metals and some other magnets set the film's thinning and inner displacements and each slab's far face, which DFT holds as they are. r²SCAN+rVV10 in our DFT code (PAW, 480 eV, dipole correction) relaxed up to 6 Å on each side of the interface, and the same atoms of each slab alone, for up to three pairs of endings. The values are those of the pair with the highest work of separation less the cost of its two cuts, which is the potential's less what the bare slabs gain in DFT. Band edges are those of the unstrained bulk crystals in HSE06, plus any spin–orbit shift, lined up by the atoms' potentials in each slab's middle, and followed to the interface along any field there. The spin–orbit shifts of CsPbBr₃ are HSE06's own, on that build. They're how far the whole zone's edges move, against the mean potential, when the coupling is turned on. The spin–orbit shifts of SiSe₂ are from r²SCAN in VASP.", "check_against_measurements": {"summary": "The valence offsets were compared with published measurements on 103 pairs, whatever face was measured, and the conduction offsets on 40, many of them derived from measured gaps. They were 0.91 and 0.93 eV off (root mean square). Half of the valence offsets were within 0.38 eV, but 19 missed by over 1 eV, and the worst by 3.9 eV. Sorted afterwards, those with a face that is said to be made neutral by a partly filled plane, or with a warning of a field, did no better than predicting no change, and those with a gap of over 6 eV were about 1.2 eV off. The work and the dipole are unchecked. About a fifth of the library was added after this comparison: most of its magnets, ordered alloys and semimetals, every crystal of over 24 atoms, and those with Pr, Nd or a noble gas.", "properties": {"valence offset": {"bar": "missed, with a mean error in a change of 0.92 eV, against a bar of 0.35 and 1.76 for predicting no change", "least_change_taken_as_resolved": "0.95 eV"}, "conduction offset": {"bar": "missed, with a mean error in a change of 0.70 eV, against a bar of 0.35 and 1.42 for predicting no change", "least_change_taken_as_resolved": "0.95 eV"}}}, "known_limit": "Our DFT code often warns that a k-mesh, which is shifted off Γ, lacks the crystal's symmetry. For 107 bulk crystals with that warning, the HSE06 gaps were within 0.1 eV of VASP's. Its effect on the slabs is untested.", "warnings": ["Nothing tests how far the two crystals would react in time, or whether this interface could be grown. Other faces, endings or oxygen contents can give very different values."], "caution": "Some of these results are doubtful; see the notes after them.", "substrate": {"formula": "CsPbBr3", "space_group": "Pnma", "lattice_lengths_A": [8.429, 11.757, 7.938], "face": "(010)", "cells_in_the_ending": 1, "outer_planes_before_relaxing": "Br₂, Pb₂ at 0.4 Å, Br₂ at 0.8 Å", "on_the_relaxed_bare_face": "each element's outermost atom lies at a depth of 0.0 Å for Br, 0.2 Å for Pb and 3.1 Å for Cs", "hse06_gap_eV": 1.47, "r2scan_rvv10_gap_without_spin_orbit_coupling_eV": 2.33, "spin_orbit_coupling_included": true, "bare_ionisation_energy_eV": 5.87, "bare_electron_affinity_eV": 4.39}, "film": {"formula": "SiSe2", "space_group": "Ibam", "lattice_lengths_A": [6.008, 9.642, 5.851], "face": "(110)", "cells_in_the_ending": 1, "outer_planes_before_relaxing": "Se, Se at 1.3 Å, Si₂ at 1.7 Å, Se at 2.2 Å", "on_the_relaxed_bare_face": "each element's outermost atom lies at a depth of 0.0 Å for Se and 1.7 Å for Si", "note": "The lattice lengths are the unstrained crystal's, and the bare levels the strained film's.", "hse06_gap_eV": 2.65, "r2scan_rvv10_gap_without_spin_orbit_coupling_eV": 2.04, "spin_orbit_coupling_included": true, "bare_ionisation_energy_eV": 6.17, "bare_electron_affinity_eV": 3.52}, "fit": "4 cells of SiSe₂(110) on 2 of CsPbBr₃(010), with [001] along [101], in 133.8 Å² and 176 atoms; the film is strained by +3.8% and −3.0% in the plane and +0.1% along its normal", "values": {"valence_offset_eV": -0.7, "conduction_offset_eV": 0.48, "work_of_separation_J_per_m2": 0.23, "shortest_distance_across_A": 3.45, "interface_dipole_eV": -0.4, "alignment": "straddling (type I), with the lower conduction edge in CsPbBr₃ and the higher valence edge in CsPbBr₃"}, "standard_errors": {"work_of_separation_J_per_m2": 0.02, "valence_offset_eV": 0.28, "conduction_offset_eV": 0.28, "interface_dipole_eV": 0.34, "shortest_distance_across_A": 0.08}, "definitions": {"valence_offset_eV": "The film's valence edge less the substrate's.", "conduction_offset_eV": "The film's conduction edge less the substrate's.", "work_of_separation_J_per_m2": "The energy to part the interface into two relaxed slabs, with the film still strained.", "shortest_distance_across_A": "The shortest distance between an atom of the substrate and one of the film.", "interface_dipole_eV": "How far joining raises the film's levels against the substrate's, from where a common vacuum level puts them.", "standard_errors": "Rough allowances for tied endings, a field in a slab, charge in r²SCAN's bands or a semimetal's gap on the k-mesh. They aren't statistical, and leave out the method's own error."}, "search": ["the learned potential PET-MAD, with D3's dispersion, relaxed 32 placings of 2 pairs of endings, and has a work of separation of 0.26 J/m² for this one", "CsPbBr₃ ends, before relaxing and in one cell of its face, in Br₂, Pb₂ at 0.4 Å, Br₂ at 0.8 Å", "SiSe₂ ends, before relaxing and in one cell of its face, in Se, Se at 1.3 Å, Si₂ at 1.7 Å, Se at 2.2 Å"], "other_endings": ["in the same DFT with CsPbBr₃ ending in Cs₂Br₂, Br₂ at 2.5 Å, Pb₂ at 2.9 Å, which ranks 0.03 J/m² behind: valence offset −1.26 eV, conduction offset −0.08 eV, dipole +0.28 eV and work of separation 0.20 J/m², with a bare ionisation energy of 4.64 eV for CsPbBr₃ and Se–Br nearest across (its joined cell's furthest atom, of Cs, moved 1.13 Å; less sure, for a field in a slab)", "another pair of endings ties with the first, in this ranking or in the potential's alone, so its values could have come first"], "bonding": "shortest distance across 3.45 Å (Se–Br, the film's atom first); contacts within 1.17 times their covalent radii and 0.7 Å of both atoms' shortest: none", "structure": {"cell_A": [[7.938, 8.429, 0.0], [-7.938, 8.429, 0.0], [0.0, 0.0, 56.0]], "symbols": "Cs Cs Br Br Br Br Pb Pb Br Br Cs Cs Br Br Br Br Pb Pb Br Br Cs Cs Br Br Br Br Pb Pb Br Br Cs Cs Br Br Br Br Pb Pb Br Br Cs Cs Br Br Br Br Pb Pb Br Br Cs Cs Br Br Br Br Pb Pb Br Br Cs Cs Br Br Br Br Pb Pb Br Br Cs Cs Br Br Br Br Pb Pb Br Br Se Se Si Si Se Se Se Se Si Si Se Se Se Se Si Si Se Se Se Se Si Si Se Se Se Se Si Si Se Se Se Se Si Si Se Se Se Se Si Si Se Se Se Se Si Si Se Se Se Se Si Si Se Se Se Se Si Si Se Se Se Se Si Si Se Se Se Se Si Si Se Se Se Se Si Si Se Se Se Se Si Si Se Se Se Se Si Si Se Se Se Se Si Si Se Se", "substrate_atoms": 80, "positions_from_the_learned_potential_A": [[4.01, 7.87, 7.5], [-0.03, 12.09, 7.49], [3.62, 4.26, 7.21], [-7.6, 8.46, 7.21], [-2.45, 10.09, 9.81], [-1.51, 14.31, 9.82], [3.96, 4.21, 10.14], [-7.93, 8.42, 10.13], [2.47, 6.78, 10.6], [1.5, 2.57, 10.6], [-4.15, 9.01, 13.17], [0.18, 4.8, 13.17], [-3.46, 12.61, 13.17], [7.43, 8.4, 13.17], [1.51, 2.56, 15.7], [2.46, 6.78, 15.7], [0.0, 0.0, 16.11], [3.97, 4.21, 16.11], [-1.51, 14.3, 16.51], [-2.46, 10.08, 16.51], [4.15, 7.85, 19.04], [-0.18, 12.06, 19.04], [3.46, 4.25, 19.04], [-7.43, 8.46, 19.04], [-2.46, 10.08, 21.58], [-1.51, 14.3, 21.58], [3.97, 4.21, 21.98], [0.0, 0.0, 21.98], [2.46, 6.78, 22.39], [1.51, 2.56, 22.39], [-4.09, 8.61, 25.24], [-0.14, 4.67, 24.8], [-3.4, 12.67, 24.95], [-0.17, 16.45, 25.01], [1.88, 2.5, 27.27], [2.05, 6.5, 26.74], [-0.07, 0.14, 27.93], [3.96, 4.39, 27.81], [5.45, 7.09, 28.2], [-2.07, 10.53, 27.89], [-3.93, 7.87, 7.5], [-0.03, 3.66, 7.49], [3.62, 12.69, 7.21], [0.33, 8.46, 7.21], [5.49, 10.09, 9.81], [-1.51, 5.88, 9.82], [3.96, 12.64, 10.14], [0.01, 8.42, 10.13], [-5.47, 6.78, 10.6], [1.5, 11.0, 10.6], [3.79, 9.01, 13.17], [0.18, 13.23, 13.17], [-3.46, 4.18, 13.17], [-0.51, 8.4, 13.17], [1.51, 10.99, 15.7], [-5.48, 6.78, 15.7], [0.0, 8.43, 16.11], [3.97, 12.64, 16.11], [-1.51, 5.87, 16.51], [5.48, 10.08, 16.51], [-3.79, 7.85, 19.04], [-0.18, 3.63, 19.04], [3.46, 12.67, 19.04], [0.51, 8.46, 19.04], [5.48, 10.08, 21.58], [-1.51, 5.87, 21.58], [3.97, 12.64, 21.98], [0.0, 8.43, 21.98], [-5.48, 6.78, 22.39], [1.51, 10.99, 22.39], [4.09, 8.74, 24.91], [0.16, 12.74, 25.23], [-3.99, 4.55, 24.98], [-0.42, 8.73, 24.94], [2.13, 10.54, 27.39], [1.83, 14.71, 27.83], [0.11, 8.44, 27.83], [-3.84, 4.21, 27.91], [-1.99, 6.46, 27.53], [-1.79, 2.4, 26.89], [1.19, 1.78, 48.79], [0.7, 15.12, 47.53], [2.45, 2.6, 47.08], [-7.47, 8.91, 47.07], [6.18, 9.04, 46.65], [-6.21, 9.72, 45.36], [-0.76, 4.19, 43.74], [6.67, 9.11, 42.49], [4.45, 9.22, 42.01], [-1.49, 2.89, 42.01], [-5.7, 9.32, 41.53], [-0.25, 3.7, 40.28], [6.94, 8.65, 38.63], [-5.47, 9.36, 37.39], [0.25, 1.04, 36.91], [2.24, 3.14, 36.91], [0.02, 3.25, 36.43], [7.45, 8.17, 35.18], [-4.88, 9.03, 33.42], [0.55, 3.32, 32.29], [-1.7, 3.45, 31.94], [4.25, 9.75, 31.98], [0.09, 16.25, 31.33], [5.53, 10.52, 30.25], [5.16, 5.99, 48.79], [-3.27, 10.9, 47.53], [6.41, 6.81, 47.08], [-3.5, 13.12, 47.07], [2.21, 4.82, 46.65], [-2.24, 13.94, 45.36], [3.21, 8.4, 43.74], [2.7, 4.89, 42.49], [0.48, 5.0, 42.01], [2.48, 7.1, 42.01], [-1.73, 13.54, 41.53], [3.72, 7.92, 40.28], [2.98, 4.44, 38.63], [-1.5, 13.57, 37.39], [4.22, 5.25, 36.91], [6.21, 7.35, 36.91], [3.99, 7.46, 36.43], [3.48, 3.95, 35.18], [-0.9, 13.2, 33.42], [4.49, 7.54, 32.42], [2.27, 7.68, 31.97], [0.28, 5.55, 31.91], [-3.85, 12.07, 31.29], [1.59, 6.36, 30.22], [3.18, 12.32, 48.79], [2.69, 8.8, 47.53], [-3.51, 4.71, 47.08], [2.46, 11.02, 47.07], [0.22, 11.14, 46.65], [3.72, 11.83, 45.36], [1.23, 14.72, 43.74], [0.72, 11.21, 42.49], [-1.5, 11.32, 42.01], [0.49, 13.43, 42.01], [4.22, 11.43, 41.53], [1.74, 14.24, 40.28], [0.99, 10.76, 38.63], [4.45, 11.46, 37.39], [2.23, 11.57, 36.91], [-3.71, 5.25, 36.91], [2.0, 13.79, 36.43], [1.5, 10.28, 35.18], [4.95, 11.12, 33.66], [2.59, 13.91, 32.13], [0.35, 14.0, 31.7], [-1.59, 11.9, 31.68], [2.04, 9.89, 31.46], [-0.31, 12.68, 29.98], [-0.79, 8.1, 48.79], [-1.28, 4.58, 47.53], [0.46, 8.92, 47.08], [-1.51, 6.8, 47.07], [-3.75, 6.93, 46.65], [-0.25, 7.61, 45.36], [-2.74, 10.51, 43.74], [-3.25, 7.0, 42.49], [-5.47, 7.11, 42.01], [-3.48, 9.21, 42.01], [0.25, 7.21, 41.53], [-2.23, 10.02, 40.28], [-2.98, 6.54, 38.63], [0.48, 7.25, 37.39], [-1.74, 7.36, 36.91], [0.26, 9.46, 36.91], [-1.97, 9.57, 36.43], [-2.47, 6.06, 35.18], [0.94, 6.88, 33.64], [-1.4, 9.67, 32.08], [-3.64, 9.82, 31.68], [-5.59, 7.7, 31.71], [-1.94, 5.66, 31.42], [-4.36, 8.51, 29.98]], "relaxed_positions_A": [[4.01, 7.87, 7.5], [-0.03, 12.09, 7.49], [3.62, 4.26, 7.21], [-7.6, 8.46, 7.21], [-2.45, 10.09, 9.81], [-1.51, 14.31, 9.82], [3.96, 4.21, 10.14], [-7.93, 8.42, 10.13], [2.47, 6.78, 10.6], [1.5, 2.57, 10.6], [-4.15, 9.01, 13.17], [0.18, 4.8, 13.17], [-3.46, 12.61, 13.17], [7.43, 8.4, 13.17], [1.51, 2.56, 15.7], [2.46, 6.78, 15.7], [0.0, 0.0, 16.11], [3.97, 4.21, 16.11], [-1.51, 14.3, 16.51], [-2.46, 10.08, 16.51], [4.15, 7.85, 19.04], [-0.18, 12.06, 19.04], [3.46, 4.25, 19.04], [-7.43, 8.46, 19.04], [-2.46, 10.08, 21.58], [-1.51, 14.3, 21.58], [3.97, 4.21, 21.98], [0.0, 0.0, 21.98], [2.46, 6.78, 22.39], [1.51, 2.56, 22.39], [-4.11, 8.63, 25.24], [-0.13, 4.7, 24.76], [-3.37, 12.65, 24.97], [-0.16, 16.44, 25.04], [1.87, 2.53, 27.31], [2.06, 6.52, 26.72], [-0.09, 0.17, 27.86], [3.95, 4.43, 27.76], [5.45, 7.12, 28.25], [-2.09, 10.52, 27.97], [-3.93, 7.87, 7.5], [-0.03, 3.66, 7.49], [3.62, 12.69, 7.21], [0.33, 8.46, 7.21], [5.49, 10.09, 9.81], [-1.51, 5.88, 9.82], [3.96, 12.64, 10.14], [0.01, 8.42, 10.13], [-5.47, 6.78, 10.6], [1.5, 11.0, 10.6], [3.79, 9.01, 13.17], [0.18, 13.23, 13.17], [-3.46, 4.18, 13.17], [-0.51, 8.4, 13.17], [1.51, 10.99, 15.7], [-5.48, 6.78, 15.7], [0.0, 8.43, 16.11], [3.97, 12.64, 16.11], [-1.51, 5.87, 16.51], [5.48, 10.08, 16.51], [-3.79, 7.85, 19.04], [-0.18, 3.63, 19.04], [3.46, 12.67, 19.04], [0.51, 8.46, 19.04], [5.48, 10.08, 21.58], [-1.51, 5.87, 21.58], [3.97, 12.64, 21.98], [0.0, 8.43, 21.98], [-5.48, 6.78, 22.39], [1.51, 10.99, 22.39], [4.08, 8.76, 24.87], [0.18, 12.76, 25.19], [-4.0, 4.62, 25.01], [-0.44, 8.76, 24.97], [2.14, 10.56, 27.4], [1.83, 14.7, 27.9], [0.1, 8.48, 27.78], [-3.85, 4.25, 27.86], [-1.95, 6.44, 27.59], [-1.79, 2.41, 26.86], [1.19, 1.79, 48.76], [0.7, 15.13, 47.5], [2.45, 2.61, 47.05], [-7.46, 8.91, 47.04], [6.18, 9.04, 46.61], [-6.21, 9.73, 45.32], [-0.76, 4.19, 43.7], [6.68, 9.11, 42.46], [4.45, 9.22, 41.98], [-1.49, 2.9, 41.98], [-5.7, 9.33, 41.5], [-0.25, 3.71, 40.25], [6.95, 8.66, 38.6], [-5.47, 9.36, 37.35], [0.25, 1.04, 36.87], [2.24, 3.15, 36.87], [0.02, 3.26, 36.4], [7.46, 8.17, 35.15], [-4.87, 9.0, 33.43], [0.54, 3.32, 32.34], [-1.7, 3.44, 31.93], [4.26, 9.74, 31.96], [0.09, 16.25, 31.34], [5.55, 10.5, 30.24], [5.16, 6.0, 48.76], [-3.26, 10.91, 47.5], [6.42, 6.82, 47.05], [-3.49, 13.13, 47.04], [2.21, 4.83, 46.61], [-2.24, 13.94, 45.32], [3.21, 8.41, 43.7], [2.71, 4.9, 42.46], [0.48, 5.01, 41.98], [2.48, 7.11, 41.98], [-1.73, 13.54, 41.5], [3.72, 7.92, 40.25], [2.98, 4.44, 38.6], [-1.5, 13.58, 37.35], [4.22, 5.26, 36.87], [6.21, 7.36, 36.87], [3.99, 7.47, 36.4], [3.49, 3.96, 35.15], [-0.9, 13.18, 33.43], [4.49, 7.52, 32.42], [2.27, 7.66, 31.94], [0.28, 5.54, 31.9], [-3.85, 12.06, 31.31], [1.59, 6.33, 30.21], [3.18, 12.32, 48.76], [2.69, 8.8, 47.5], [-3.51, 4.71, 47.05], [2.46, 11.02, 47.04], [0.23, 11.15, 46.61], [3.72, 11.84, 45.32], [1.23, 14.73, 43.7], [0.72, 11.22, 42.46], [-1.5, 11.33, 41.98], [0.49, 13.43, 41.98], [4.22, 11.44, 41.5], [1.74, 14.25, 40.25], [0.99, 10.76, 38.6], [4.46, 11.47, 37.35], [2.23, 11.58, 36.87], [-3.71, 5.25, 36.87], [2.0, 13.79, 36.4], [1.5, 10.28, 35.15], [4.95, 11.1, 33.65], [2.58, 13.9, 32.14], [0.35, 14.0, 31.7], [-1.6, 11.89, 31.68], [2.05, 9.87, 31.44], [-0.32, 12.68, 29.98], [-0.79, 8.11, 48.76], [-1.28, 4.59, 47.5], [0.46, 8.93, 47.05], [-1.51, 6.81, 47.04], [-3.74, 6.93, 46.61], [-0.25, 7.62, 45.32], [-2.74, 10.51, 43.7], [-3.25, 7.01, 42.46], [-5.47, 7.12, 41.98], [-3.48, 9.22, 41.98], [0.26, 7.22, 41.5], [-2.23, 10.03, 40.25], [-2.98, 6.55, 38.6], [0.49, 7.26, 37.35], [-1.74, 7.37, 36.87], [0.26, 9.47, 36.87], [-1.97, 9.58, 36.4], [-2.47, 6.07, 35.15], [0.95, 6.87, 33.63], [-1.41, 9.66, 32.11], [-3.64, 9.81, 31.68], [-5.59, 7.7, 31.7], [-1.94, 5.65, 31.42], [-4.36, 8.51, 29.97]], "largest_force_eV_per_A": 0.074}, "notes_on_the_results": {"warnings": ["The slab of CsPbBr₃ carries a field, by which its levels are put 0.12 eV higher at the interface than in its middle. The values are less sure for that.", "The joined cell has rearranged, moving an atom of Br in CsPbBr₃ by 1.7 Å, and another search could end elsewhere.", "The calculated cell of CsPbBr₃ differs in shape from its measured one by over 5%, so the fit and the strains may not be the real crystal's.", "The comparison with measurements had no search of the whole zone, and took every spin–orbit shift from r²SCAN, so it doesn't test how the edges of CsPbBr₃ are found here."]}, "run_times": ["structure search with the learned potential PET-MAD and D3 (176 atoms): 315 s on 16 vCPUs (AMD EPYC).", "r²SCAN+rVV10 potentials and edges of a bulk crystal in our DFT code, 2 runs (6 to 20 atoms): 6 to 8 s each on 16 vCPUs (AMD EPYC).", "HSE06 band edges of a bulk crystal in our DFT code (20 atoms): 24 s on 60 vCPUs (AMD EPYC).", "HSE06 band edges of a bulk crystal in our DFT code (6 atoms): 11 s on 16 vCPUs (AMD EPYC).", "r²SCAN+rVV10 relaxation of a slab in our DFT code, 5 runs (80 to 176 atoms): 61 to 481 s each on 16 vCPUs (AMD EPYC).", "r²SCAN+rVV10 single point of a slab in our DFT code, 5 runs (80 to 176 atoms): 26 to 189 s each on 16 vCPUs (AMD EPYC).", "HSE06 band edges of CsPbBr₃, at listed points and over the zone, in our DFT code (20 atoms): 19 s on 16 vCPUs (AMD EPYC).", "HSE06 band edges of CsPbBr₃ over the zone, without and with spin–orbit coupling, each started from r²SCAN, in our DFT code (20 atoms): 194 s on 16 vCPUs (Intel Xeon).", "HSE06 band edges of SiSe₂, at listed points and over the zone, in our DFT code (6 atoms): 18 s on 16 vCPUs (Intel Xeon)."]}